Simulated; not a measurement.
{"formula": "Rb2(OH)I", "space_group": "P2_1/m", "property": "spin–orbit splittings at the band edges", "method": {"name": "r²SCAN with spin–orbit coupling", "program": "dft", "known_error": "In our tests on 11 semiconductors with no atom heavier than tellurium, r²SCAN's split-off energies were typically 5% under the measured ones (in Carrier and Wei, arXiv:cond-mat/0403409), while its gaps are usually too narrow, and its spin splittings have had only one test against measurement (Sakano et al., arXiv:1205.3005)."}, "notes": ["The bands, and so the gap, were made self-consistent with spin–orbit coupling, with no atom moved.", "The crystal has an inversion, which with time reversal keeps every level twofold, so no band's spins are split.", "The remaining notes are on the crystal's structure and ground state.", "The gap in r²SCAN+rVV10 is typically 20 to 30% too narrow, by our tests."], "caution": "Some of these results are doubtful; see the notes after them.", "values": {"r²SCAN_gap_without_the_coupling_eV": 4.02, "r²SCAN_gap_with_the_coupling_eV": 3.92, "valence_top_at": "Γ", "conduction_bottom_at": "Γ", "valence_spin_splitting_meV": 0, "valence_spin_splitting_coefficient_α_eV_Å": 0, "conduction_spin_splitting_meV": 0, "conduction_spin_splitting_coefficient_α_eV_Å": 0}, "structure": {"cell": {"a": 7.313, "b": 4.483, "c": 9.294, "beta": 108.93}, "sites": [["Rb", "2e", 0.1975, 0.25, 0.369], ["Rb", "2e", 0.2048, 0.25, 0.9702], ["O", "2e", 0.8209, 0.25, 0.8337], ["H", "2e", 0.6813, 0.25, 0.7957], ["I", "2e", 0.6703, 0.25, 0.2998]], "relaxed_in": "r²SCAN+rVV10", "starting_structure": "a calculated one, made by putting other elements into a structure from the Materials Project or the Crystallography Open Database and relaxing it with the learned potential PET-OMat"}, "ground_state": {"method": "r²SCAN+rVV10", "program": "dft", "energy_above_hull_meV_per_atom": 6, "magnetic_order": "none"}, "notes_on_the_results": {"notes": ["Without the coupling, the valence edge at Γ has three levels within 251 meV. With it, the second pair of levels there lies 154 meV lower than the first, and the third 378 meV lower. The closest fit to one threefold level has a split-off energy of 251 meV. That doesn't count as a value, since without the coupling another level lies only 53 meV beyond them, and may be among those pairs.", "Without the coupling, the conduction edge isn't a threefold level that lies clear of the other bands, so it gets no split-off energy."]}, "run_times": {"this_property": ["r²SCAN single point, 2 runs (10 atoms): 7 s (36 k-points) and 11 s (140 k-points) on 4 vCPUs (AMD EPYC).", "r²SCAN single point with band energies (10 atoms, 36 k-points, bands at 83 k-points): 6 s on 16 vCPUs (AMD EPYC).", "r²SCAN single point with band energies (10 atoms, 36 k-points, bands at 20 k-points): 12 s on 4 vCPUs (Intel Xeon).", "r²SCAN+SOC single point with band energies (10 atoms, 36 k-points, with a search for the band edges over many further k-points): 10 s on 16 vCPUs (AMD EPYC).", "Together these used 6.3 vCPU-minutes."]}}